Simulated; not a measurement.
{"material": "amorphous SiO₂/largely crystalline HfO₂ with an oxide layer of Pa, at 3.6×10¹⁴ cations/cm²", "family": "thinner and thicker dipole layers between amorphous silica and largely crystalline hafnia", "design": {"dopant": "Pa", "codopant": null, "share": 50, "cations": 4}, "added_cations_1e14_per_cm2": {"Pa": 3.63}, "method": "Learned potentials made this structure. NEP89 quenched the two films, and PET-MAD relaxed them, and then, with every mass set to 25 u, melted the middle of the stack at 5000 K, held it at 3200 K for 4.5 ps, cooled it to 1400 K in 9 ps and then to 100 K, and relaxed it. r²SCAN at 500 eV (PAW, Γ point, dipole correction) then relaxed it for up to 12 steps, towards 0.12 eV/Å. Atoms tagged 0 stayed where the potentials put them, and those tagged 2 moved as one body. The undoped stacks' and crystalline oxides' values were calculated beforehand in the DFT code, with the same PAW files. A threshold shift is the vacuum step of a blank, which is the same stack with a layer of HfO₂, less this stack's. The blank's layer has as many cations as this one. What HSE06 adds to the blank is taken from a blank with eight. No cell was tested for whether bonds still join the silica to the hafnia.", "check_against_measurements": "At this dose the method failed its check. With La, Al and Y, mean shifts from the blank were 0.165 V off, where predicting no shift gives 0.166, though the three came out in the measured order. From the stack with no layer, which wasn't the check's zero, they were 0.05 V off. The measured values were interpolated or scaled from other doses, and the other elements and quantities are unchecked at this one. No measured shift was compared for Pa.", "limits": "There is no silicon channel, gate metal or fixed charge, and the layer was put at the interface by hand. The potentials have no explicit long-range electrostatics. PET-MAD's energies favour large dipoles more than r²SCAN's do, so it probably exaggerates differences between layers. The slab's free faces can set its gap. The melt's height is fixed by an assumed volume for each oxide, which the added thickness mostly repeats.", "note": "This is one small glass. Its step scatters from glass to glass by 0.6 to 1.2 V, depending on the layer, so only the mean of many is a prediction. A state's shares are as the DFT code divides it among the atoms, and another division would give other shares.", "zero_of_the_shifts": "The blank only adds HfO₂ to HfO₂, which should shift nothing, yet its vacuum step lies 0.21 ± 0.05 V from that of the stack with no layer, for an unknown cause. So the zero of these shifts is unsure by about that much, and those from the blank were mostly more negative than the measured ones.", "threshold_shift_of_all_cells_V": {"mean": -0.233, "standard_error": 0.067, "cells": 126, "mean_from_the_stack_with_no_layer": -0.027}, "r2SCAN": {"vacuum_step_hafnia_less_silica_eV": -0.662, "slab_gap_eV": 2.349, "highest_filled_state_shares": {"Si": 0.0, "O": 0.95, "Hf": 0.05, "Pa": 0.0}, "lowest_empty_state_shares": {"Si": 0.0, "O": 0.09, "Hf": 0.0, "Pa": 0.9}, "threshold_shift_V": -0.779, "largest_force_left_eV_per_angstrom": 0.106, "dopants": {"Pa": {"effective_coordination_number": 4.72, "oxygen_bond_angstrom": 2.138, "share_of_its_oxygens_on_Si": 0.37, "share_of_its_oxygens_on_Hf": 0.68}}, "Si_O_Si_bridges": 41, "oxygens_on_one_Si": 13, "O_O_bonds": 0}, "structure_from_the_learned_potentials": {"cell_angstrom": [10.5, 10.5, 28.0], "elements": "Si Si Si O O Si O Si O O O O O Si O Si O Si O O O Si O O Si O O O O O Si Si Si O Si Si O Si O O O O Si O Si O O O O O Si Si O O O Si Si O O O Si O O Si O O O O O O O O O O Hf O Hf Hf Hf O O Hf O O O O O O Hf Hf O Hf Hf O O Hf Hf O O Hf Hf Hf O O O Hf O Hf O Hf Hf O O O O O Hf O O Hf O O O O O O O O O O Hf O O O O O Hf O O Hf O O O Hf Pa O O O O O Pa O Pa O O O Pa O", "tags": "01111111100001010101110111110010001100111110011111000000000100001001011121112222112112211221212212122121211122121112112211112121121122212122222111111111111111", "positions_angstrom": [[6.223, 4.49, 6.475], [6.497, 4.425, 9.52], [9.56, 1.743, 10.3], [3.571, 2.381, 12.394], [9.535, 7.848, 12.799], [1.356, 5.521, 10.745], [0.895, 5.092, 9.252], [9.847, 6.214, 13.059], [0.11, 5.641, 11.783], [4.187, 0.811, 5.824], [7.568, 8.087, 5.926], [6.368, 3.982, 8.003], [7.666, 4.291, 5.727], [3.213, 8.064, 10.902], [9.73, 7.758, 7.407], [4.67, 1.323, 11.911], [4.166, 2.169, 8.019], [7.439, 0.874, 12.049], [9.373, 4.705, 7.662], [0.403, 0.841, 10.008], [4.577, 10.43, 12.67], [0.164, 9.005, 13.202], [4.89, 8.663, 6.28], [10.457, 5.983, 14.539], [6.534, 0.057, 14.861], [6.734, 7.564, 11.011], [4.352, 7.97, 9.782], [7.132, 10.338, 10.8], [3.679, 10.112, 8.118], [10.27, 10.38, 7.135], [7.481, 0.139, 9.212], [9.988, 9.17, 8.149], [6.169, 7.696, 6.735], [6.127, 0.39, 8.3], [5.793, 7.293, 9.727], [3.3, 3.958, 12.581], [9.416, 6.224, 5.378], [9.2, 7.764, 5.873], [9.955, 3.269, 10.067], [2.359, 4.424, 11.361], [3.896, 7.854, 12.338], [2.581, 9.563, 10.732], [1.07, 9.877, 10.283], [8.571, 9.499, 8.826], [10.389, 3.931, 8.674], [5.548, 5.695, 9.658], [8.4, 1.466, 9.191], [0.854, 2.493, 15.135], [0.287, 9.567, 11.692], [10.114, 9.876, 14.467], [9.216, 4.729, 6.031], [3.746, 9.859, 6.498], [6.428, 7.874, 8.359], [5.076, 3.48, 5.87], [2.205, 9.547, 5.958], [0.645, 10.102, 5.802], [0.906, 2.618, 6.132], [0.977, 9.071, 8.769], [0.717, 1.18, 5.33], [7.346, 3.779, 10.584], [3.995, 2.358, 6.398], [5.842, 6.102, 6.437], [2.51, 2.918, 6.006], [4.596, 0.791, 8.781], [4.461, 1.08, 10.322], [0.59, 2.769, 7.752], [10.373, 3.712, 5.456], [2.049, 6.975, 10.642], [10.183, 8.895, 5.107], [3.446, 6.948, 14.981], [6.196, 1.878, 12.122], [4.676, 4.795, 12.685], [9.599, 4.604, 21.071], [5.621, 9.237, 14.746], [8.949, 9.199, 16.466], [9.988, 0.421, 16.984], [0.85, 0.469, 21.364], [6.098, 8.377, 22.461], [2.594, 3.131, 22.463], [6.098, 9.851, 21.072], [6.354, 6.103, 16.871], [9.336, 1.848, 18.295], [6.098, 1.879, 20.878], [0.774, 5.717, 19.272], [2.148, 9.275, 16.16], [4.346, 1.834, 22.836], [0.848, 1.839, 22.836], [1.191, 0.347, 19.217], [6.223, 2.798, 16.245], [9.598, 3.133, 22.464], [2.6, 9.854, 21.078], [9.643, 6.946, 18.708], [6.095, 3.13, 22.463], [10.42, 7.816, 16.741], [0.848, 7.087, 22.837], [9.601, 8.382, 22.465], [2.374, 3.43, 15.97], [2.599, 1.881, 20.878], [2.509, 1.403, 16.809], [4.348, 0.467, 21.363], [4.346, 5.716, 21.357], [6.015, 0.126, 18.534], [6.101, 7.128, 20.874], [4.444, 3.792, 15.901], [7.844, 1.834, 22.835], [1.054, 0.604, 15.51], [8.082, 2.856, 17.147], [4.68, 5.322, 14.587], [7.849, 7.084, 22.83], [0.848, 5.72, 21.361], [6.156, 6.986, 18.651], [0.844, 4.281, 22.89], [7.86, 6.058, 19.319], [5.43, 1.711, 17.639], [2.152, 0.176, 13.885], [4.347, 4.275, 22.884], [2.583, 5.525, 18.524], [9.313, 5.534, 17.229], [9.604, 1.883, 20.88], [2.599, 8.38, 22.463], [7.274, 10.446, 16.31], [5.888, 1.506, 14.811], [8.156, 8.29, 18.041], [4.024, 0.374, 19.25], [7.846, 4.277, 22.886], [0.582, 2.744, 18.455], [9.601, 9.854, 21.077], [7.884, 0.602, 19.182], [1.738, 5.227, 16.577], [6.097, 4.601, 21.071], [2.417, 1.963, 18.768], [8.918, 1.482, 11.78], [4.35, 7.082, 22.83], [2.597, 7.131, 20.876], [9.609, 7.133, 20.877], [1.384, 8.077, 13.748], [7.847, 5.716, 21.359], [2.72, 4.288, 14.084], [2.595, 4.603, 21.075], [7.848, 0.466, 21.363], [4.35, 9.524, 22.888], [7.847, 9.526, 22.889], [0.85, 9.529, 22.893], [1.482, 7.051, 15.686], [7.179, 7.895, 13.047], [8.101, 7.991, 15.051], [5.334, 8.771, 18.252], [7.467, 10.435, 13.436], [6.032, 6.733, 14.124], [2.715, 7.286, 17.584], [2.354, 9.147, 18.519], [3.113, 3.676, 18.087], [8.097, 5.702, 15.683], [8.279, 5.83, 13.186], [4.462, 5.949, 19.224], [6.718, 4.328, 14.916], [3.508, 9.123, 14.065], [0.67, 8.373, 19.13]]}, "structure_after_r2SCAN": {"cell_angstrom": [10.5, 10.5, 28.0], "elements": "Si Si Si O O Si O Si O O O O O Si O Si O Si O O O Si O O Si O O O O O Si Si Si O Si Si O Si O O O O Si O Si O O O O O Si Si O O O Si Si O O O Si O O Si O O O O O O O O O O Hf O Hf Hf Hf O O Hf O O O O O O Hf Hf O Hf Hf O O Hf Hf O O Hf Hf Hf O O O Hf O Hf O Hf Hf O O O O O Hf O O Hf O O O O O O O O O O Hf O O O O O Hf O O Hf O O O Hf Pa O O O O O Pa O Pa O O O Pa O", "tags": "01111111100001010101110111110010001100111110011111000000000100001001011121112222112112211221212212122121211122121112112211112121121122212122222111111111111111", "positions_angstrom": [[6.223, 4.49, 6.475], [6.419, 4.403, 9.529], [9.539, 1.744, 10.317], [3.465, 2.302, 12.353], [9.398, 7.737, 12.72], [1.316, 5.5, 10.705], [0.898, 5.096, 9.2], [9.733, 6.108, 12.973], [0.033, 5.604, 11.694], [4.187, 0.811, 5.824], [7.568, 8.087, 5.926], [6.368, 3.982, 8.003], [7.666, 4.291, 5.727], [3.174, 8.039, 10.886], [9.73, 7.758, 7.407], [4.595, 1.252, 11.922], [4.166, 2.169, 8.019], [7.382, 0.839, 12.04], [9.373, 4.705, 7.662], [0.398, 0.848, 10.058], [4.441, 10.367, 12.684], [0.047, 8.874, 13.107], [4.89, 8.663, 6.28], [10.357, 5.875, 14.441], [6.37, -0.077, 14.779], [6.681, 7.544, 10.987], [4.308, 7.97, 9.759], [7.1, 10.326, 10.778], [3.679, 10.112, 8.118], [10.27, 10.38, 7.135], [7.479, 0.138, 9.205], [9.988, 9.17, 8.149], [6.169, 7.696, 6.735], [6.127, 0.39, 8.3], [5.746, 7.285, 9.7], [3.181, 3.873, 12.531], [9.416, 6.224, 5.378], [9.2, 7.764, 5.873], [9.928, 3.274, 10.065], [2.274, 4.356, 11.297], [3.851, 7.811, 12.326], [2.529, 9.539, 10.773], [1.032, 9.86, 10.281], [8.571, 9.499, 8.826], [10.389, 3.931, 8.674], [5.487, 5.69, 9.624], [8.398, 1.464, 9.191], [0.602, 2.358, 15.019], [0.168, 9.455, 11.607], [9.947, 9.703, 14.371], [9.216, 4.729, 6.031], [3.746, 9.859, 6.498], [6.428, 7.874, 8.359], [5.076, 3.48, 5.87], [2.205, 9.547, 5.958], [0.645, 10.102, 5.802], [0.906, 2.618, 6.132], [0.977, 9.071, 8.769], [0.717, 1.18, 5.33], [7.223, 3.736, 10.614], [3.995, 2.358, 6.398], [5.842, 6.102, 6.437], [2.51, 2.918, 6.006], [4.596, 0.791, 8.781], [4.44, 1.027, 10.324], [0.59, 2.769, 7.752], [10.373, 3.712, 5.456], [2.018, 6.947, 10.629], [10.183, 8.895, 5.107], [3.315, 6.851, 14.92], [6.117, 1.812, 12.159], [4.538, 4.719, 12.665], [9.313, 4.35, 20.919], [5.548, 9.042, 14.578], [8.765, 8.996, 16.371], [9.74, 0.278, 16.841], [0.564, 0.216, 21.212], [5.813, 8.124, 22.309], [2.309, 2.877, 22.312], [5.813, 9.598, 20.92], [6.112, 5.822, 16.672], [9.063, 1.659, 18.193], [5.812, 1.625, 20.727], [0.479, 5.467, 19.131], [2.022, 9.154, 16.057], [4.061, 1.581, 22.684], [0.563, 1.586, 22.685], [0.918, 0.122, 19.042], [5.942, 2.623, 16.221], [9.312, 2.879, 22.312], [2.314, 9.6, 20.926], [9.399, 6.754, 18.596], [5.81, 2.876, 22.311], [10.32, 7.732, 16.698], [0.563, 6.834, 22.685], [9.316, 8.128, 22.314], [2.142, 3.281, 15.856], [2.313, 1.628, 20.726], [2.293, 1.28, 16.651], [4.062, 0.214, 21.211], [4.06, 5.462, 21.205], [5.764, -0.137, 18.438], [5.816, 6.874, 20.722], [4.226, 3.665, 15.873], [7.558, 1.581, 22.683], [0.834, 0.473, 15.416], [7.835, 2.745, 17.052], [4.536, 5.216, 14.585], [7.564, 6.831, 22.678], [0.562, 5.467, 21.209], [5.902, 6.697, 18.474], [0.559, 4.028, 22.738], [7.601, 5.801, 19.146], [5.186, 1.463, 17.563], [1.966, 0.034, 13.8], [4.061, 4.022, 22.733], [2.304, 5.318, 18.424], [9.122, 5.419, 17.026], [9.319, 1.63, 20.728], [2.313, 8.126, 22.312], [7.09, 10.257, 16.224], [5.6, 1.308, 14.797], [7.959, 8.096, 17.93], [3.733, 0.089, 19.093], [7.561, 4.023, 22.734], [0.319, 2.526, 18.34], [9.315, 9.6, 20.925], [7.628, 0.375, 19.04], [1.526, 5.07, 16.476], [5.812, 4.348, 20.92], [2.152, 1.755, 18.627], [8.861, 1.465, 11.786], [4.064, 6.829, 22.678], [2.311, 6.877, 20.725], [9.323, 6.88, 20.726], [1.288, 7.963, 13.634], [7.561, 5.462, 21.207], [2.554, 4.168, 14.018], [2.309, 4.35, 20.923], [7.562, 0.212, 21.212], [4.065, 9.271, 22.736], [7.561, 9.272, 22.737], [0.565, 9.276, 22.742], [1.33, 6.918, 15.602], [7.043, 7.79, 13.039], [7.985, 7.711, 14.996], [5.135, 8.508, 18.088], [7.384, 10.376, 13.413], [5.954, 6.509, 14.004], [2.456, 7.098, 17.51], [2.08, 8.92, 18.461], [2.833, 3.475, 17.997], [7.915, 5.378, 15.502], [8.177, 5.688, 13.112], [4.217, 5.689, 19.066], [6.52, 4.058, 14.777], [3.35, 9.038, 14.03], [0.434, 8.134, 19.136]]}, "run_times": ["melt and quench of 2 cells with the learned potential PET-MAD, 64 runs (158 atoms): 2,570 to 5,644 s each on 4 vCPUs (AMD EPYC, Intel Xeon).", "r²SCAN relaxation, 128 runs (158 atoms): 248 to 4,506 s each on 16 vCPUs (AMD EPYC, Intel Xeon).", "HSE06 single point, 4 runs (158 atoms): 393 to 903 s each on 16 vCPUs (AMD EPYC, Intel Xeon)."]}